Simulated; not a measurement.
{"formula": "Zn3CoO4", "space_group": "Pmn2_1", "property": "Bader charges", "method": {"name": "r²SCAN+U (U = 2.3 eV on Co), with Bader's analysis of the density", "program": "our DFT code", "known_error": "In our tests on over 100 crystals, our DFT code's and VASP's mean charges of an element differed by 0.01 e in the median, and by about 0.3 e at most, in perchlorates, where our DFT code's match a calculation with all the electrons."}, "notes": ["A Bader charge is not an oxidation state: in a salt it's usually smaller, and in an alloy it also counts how the atoms share the space.", "Our own script averages the atoms' charges, and gives any maximum of the density on a bond between two like atoms of a non-metal or metalloid to those atoms.", "The remaining notes are on the crystal's structure and ground state.", "In our tests on oxides, the gap in r²SCAN with a U missed measured ones by 0.5 eV on average, and was about as often too wide as too narrow.", "r²SCAN+U can choose the wrong magnetic order, or give one to a crystal that really has none."], "values": {"mean_charges_e": {"Zn": 1.28, "Co": 1.32, "O": -1.29}, "mean_basin_volumes_Å3": {"Zn": 10.5, "Co": 11.1, "O": 13.1}}, "structure": {"cell": {"a": 6.484, "b": 5.616, "c": 5.215}, "sites": [["Zn", "2a", 0, 0.1677, 0], ["Zn", "4b", 0.2501, 0.3337, 0.4998], ["Co", "2a", 0, 0.8337, 0.4998], ["O", "2a", 0, 0.169, 0.3793], ["O", "2a", 0, 0.834, 0.8829], ["O", "4b", 0.2513, 0.6658, 0.379]], "relaxed_in": "r²SCAN+U (U = 2.3 eV on Co)", "starting_structure": "a calculated one from the Alexandria database"}, "ground_state": {"method": "r²SCAN+U", "program": "our DFT code", "energy_above_hull_meV_per_atom": 5, "magnetic_order": "antiferromagnetic"}, "run_times": {"this_property": ["Our DFT code, r²SCAN+U single point with Bader charges (32 atoms, 120 k-points, spin-polarised): 71 s on 16 vCPUs (AMD EPYC)."]}}